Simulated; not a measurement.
{"formula": "Mn4Ni15In", "space_group": "P4/mmm", "property": "orbital make-up of the electronic states", "method": {"name": "r²SCAN, with Löwdin's projections of the states", "program": "our DFT code", "known_error": "In our tests on 61 crystals, our DFT code and VASP agreed within 0.05 eV on a centre and 1 point on a share nine times in ten, but another choice of orbitals often changes a share by 10 to 60% of itself, and typically moves a centre by 0.1 eV, or by 0.3 for an early metal's d and 0.7 for a metal's p."}, "notes": ["Our DFT code projects the states on free atoms' orbitals, made orthogonal by Löwdin's method, and our own script averages over energy, so counts and shares are approximate.", "A shell's centre is the mean energy of the middle 80% of its filled states, over all its element's atoms, and its marks are the means around their 10% and 90% points. Its count includes its share of the bonds, so a formally empty shell has one too.", "Energies are from the Fermi level, and states are counted down to −12 eV, or −17 for In 5s and In 5p. A shell may have gaps between its marks, so its centre is a mean and needn't be a level. Weight in a distant band can pull a mark far out, and the centre too.", "Densities of states are of both spins, and are converged to about 5%, except beside narrow peaks and in dips. Those at the Fermi level are averaged over about 0.1 eV, so beside a steep edge they take in its tail.", "The rest of the states lies in shells that aren't named, such as most elements' outer s, or in no orbital, as between the atoms. Most metals' empty p shells aren't projected on, so their neighbours' counts and shares take in part of that weight.", "These states are calculated without spin–orbit coupling, which would split In 5p.", "The remaining notes are on the crystal's structure and ground state.", "r²SCAN can give a metal moments that are too large, or that the real one lacks, and can choose the wrong order."], "caution": "The crystal's structure or ground state is in some doubt; see the notes after the results.", "structure": {"cell": {"a": 3.585, "c": 17.846}, "sites": [["Mn", "2g", 0, 0, 0.2054], ["Mn", "2g", 0, 0, 0.4019], ["Ni", "1c", 0.5, 0.5, 0], ["Ni", "2e", 0, 0.5, 0.5], ["Ni", "2h", 0.5, 0.5, 0.2049], ["Ni", "2h", 0.5, 0.5, 0.4017], ["Ni", "4i", 0, 0.5, 0.1079], ["Ni", "4i", 0, 0.5, 0.3036], ["In", "1a", 0, 0, 0]], "relaxed_in": "r²SCAN", "starting_structure": "a calculated one from the Alexandria database"}, "values": {"filled_shells": {"Mn 3d": {"electrons_per_atom": 5.7, "centre_eV": -2.51, "lower_mark_eV": -4.5, "upper_mark_eV": -0.7}, "Ni 3d": {"electrons_per_atom": 8.8, "centre_eV": -2.03, "lower_mark_eV": -3.9, "upper_mark_eV": -0.7}, "In 5s": {"electrons_per_atom": 1.3, "centre_eV": -6.82, "lower_mark_eV": -9.4, "upper_mark_eV": -2.3}, "In 5p": {"electrons_per_atom": 2.6, "centre_eV": -4.13, "lower_mark_eV": -7.3, "upper_mark_eV": -1.4}}, "states_at_the_fermi_level_per_eV_per_atom": 0.49, "mean_states_per_eV_per_atom_in_ranges_from_the_fermi_level": {"−1.5 to 0 eV": 1.98, "−0.3 to 0 eV": 0.58, "0 to 0.3 eV": 0.5, "0 to 1.5 eV": 0.41}, "shares_at_the_fermi_level_percent": {"Ni 3d": 72, "Mn 3d": 8, "In 5p": 2, "In 5s": 1, "the rest": 17}, "states_at_the_fermi_level_per_eV_per_atom_of_its_element": {"Mn 3d": 0.2, "Ni 3d": 0.47, "In 5s": 0.085, "In 5p": 0.2}}, "ground_state": {"method": "r²SCAN", "program": "our DFT code", "energy_above_hull_meV_per_atom": 20, "magnetic_order": "ferromagnetic", "kind_of_order_is_decided_in_this_method": false}, "notes_on_the_results": {"notes": ["Within 1.5 eV of the Fermi level the density of states, per eV and atom and averaged over about 0.1 eV, is highest (2.93) at −0.85 eV. Within 1.5 eV of the Fermi level it is lowest (0.20) at +0.90 eV.", "The remaining notes are on the crystal's structure and ground state.", "The magnetic order is undecided, since the lowest states are too close to rank with confidence."]}, "run_times": {"this_property": ["Our DFT code, r²SCAN single point with density of states (20 atoms, 300 k-points, 1,296-point k-mesh for the density of states, spin-polarised): 83 s on 16 vCPUs (AMD EPYC)."]}}